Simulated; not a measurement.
{"formula": "Zr5C4O", "space_group": "Immm", "property": "orbital make-up of the electronic states", "method": {"name": "r²SCAN, with Löwdin's projections of the states", "program": "our DFT code", "known_error": "In our tests on 61 crystals, our DFT code and VASP agreed within 0.05 eV on a centre and 1 point on a share nine times in ten, but another choice of orbitals often changes a share by 10 to 60% of itself, and typically moves a centre by 0.1 eV, or by 0.3 for an early metal's d and 0.7 for a metal's p."}, "notes": ["Our DFT code projects the states on free atoms' orbitals, made orthogonal by Löwdin's method, and our own script averages over energy, so counts and shares are approximate.", "A shell's centre is the mean energy of the middle 80% of its filled states, over all its element's atoms, and its marks are the means around their 10% and 90% points. Its count includes its share of the bonds, so a formally empty shell has one too.", "What a shell has below the lowest energy that is counted, as in the 2s bands of N, O and F, is left out, so its count can be short.", "Energies are from the Fermi level, and states are counted down to −12 eV. A shell may have gaps between its marks, so its centre is a mean and needn't be a level. Weight in a distant band can pull a mark far out, and the centre too.", "Densities of states are of both spins, and are converged to about 5%, except beside narrow peaks and in dips. Those at the Fermi level are averaged over about 0.1 eV, so beside a steep edge they take in its tail.", "The rest of the states lies in shells that aren't named, such as most elements' outer s, or in no orbital, as between the atoms. Most metals' empty p shells aren't projected on, so their neighbours' counts and shares take in part of that weight."], "values": {"filled_shells": {"Zr 4d": {"electrons_per_atom": 2.7, "centre_eV": -3.95, "lower_mark_eV": -9.6, "upper_mark_eV": -1.5}, "C 2p": {"electrons_per_atom": 3.3, "centre_eV": -3.31, "lower_mark_eV": -4.8, "upper_mark_eV": -1.9}, "O 2p": {"electrons_per_atom": 4.9, "centre_eV": -6.64, "lower_mark_eV": -7.3, "upper_mark_eV": -5.0}}, "states_at_the_fermi_level_per_eV_per_atom": 0.2, "mean_states_per_eV_per_atom_in_ranges_from_the_fermi_level": {"−1.5 to 0 eV": 0.14, "−0.3 to 0 eV": 0.18, "0 to 0.3 eV": 0.22, "0 to 1.5 eV": 0.35}, "shares_at_the_fermi_level_percent": {"Zr 4d": 73, "C 2p": 21, "O 2p": 3, "the rest": 3}, "states_at_the_fermi_level_per_eV_per_atom_of_its_element": {"Zr 4d": 0.29, "C 2p": 0.1, "O 2p": 0.059}}, "structure": {"cell": {"a": 3.322, "b": 4.671, "c": 16.646}, "sites": [["Zr", "2a", 0, 0, 0], ["Zr", "4i", 0, 0, 0.2], ["Zr", "4i", 0, 0, 0.3933], ["C", "4j", 0.5, 0, 0.0973], ["C", "4j", 0.5, 0, 0.3028], ["O", "2d", 0.5, 0, 0.5]], "relaxed_in": "r²SCAN", "starting_structure": "a calculated one from the Alexandria database"}, "ground_state": {"method": "r²SCAN", "program": "our DFT code", "energy_above_hull_meV_per_atom": 13, "magnetic_order": "none"}, "notes_on_the_results": {"notes": ["Within 1.5 eV of the Fermi level the density of states, per eV and atom and averaged over about 0.1 eV, is highest (0.48) at +1.30 eV. Within 1.5 eV of the Fermi level it is lowest (0.097) at −1.25 eV."]}, "run_times": {"this_property": ["Our DFT code, r²SCAN single point with density of states (10 atoms, 11×11×11 k-mesh, 20×20×20 k-mesh for the density of states): 86 s on 16 vCPUs (Intel Xeon)."]}}